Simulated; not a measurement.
{"material": "I4/mmm NbPd₃(001) on P6₃/mmc TaS₂(0001)", "family": "joints between two conductors", "design": {"substrate": "TaS2", "film": "NbPd3", "fit": 1}, "method": "One abrupt interface between two stoichiometric slabs in vacuum, at 0 K, with the film strained to the substrate. Indices are on the axes of each space group's standard setting. Each crystal was relaxed beforehand in r²SCAN+rVV10 in VASP. The learned potential PET-MAD ranked its faces and endings, and with D3 chose the arrangement, and but for magnetic metals and some other magnets set the film's thinning and inner displacements and each slab's far face, which DFT holds as they are. r²SCAN+rVV10 in our DFT code (PAW, 480 eV, dipole correction) relaxed up to 6 Å on each side of the interface, and the same atoms of each slab alone, for up to three pairs of endings. The values are those of the pair with the highest work of separation less the cost of its two cuts, which is the potential's less what the bare slabs gain in DFT.", "check_against_measurements": {"summary": "The works were compared with published values for 30 pairs. The 6 pairs of solid elements, whose values rest on estimated surface energies, were 0.27 J/m² off (root mean square), but the 24 of a metal on a carbide, nitride or boride, mostly measured as liquid drops and then raised by 28% (the median by which the solid metals' calculated surface energies exceed their liquids' measured surface tensions), were 1.3 J/m² too high on average, and their differences hardly beat predicting none (1.15 against 1.26 J/m²). The work functions of 41 faces, nearly all of elements, were 0.31 eV off, and 0.11 eV too low on average. Works between other compounds, and the distance, are unchecked. About a fifth of the library was added after this comparison: most of its magnets, ordered alloys and semimetals, every crystal of over 24 atoms, and those with Pr, Nd or a noble gas.", "properties": {"work of separation": {"bar": "missed, with an error in a change of 1.18 J/m², against a bar of 0.45 and 1.44 for predicting no change", "least_change_taken_as_resolved": "1.45 J/m²"}, "contact potential": {"bar": "missed, with an error in a change of 0.41 eV, against a bar of 0.30 and 0.82 for predicting no change", "least_change_taken_as_resolved": "0.45 eV"}}}, "warnings": ["Nothing tests how far the two crystals would react in time, or whether this interface could be grown. Other faces, endings or oxygen contents can give very different values."], "substrate": {"formula": "TaS2", "space_group": "P6_3/mmc", "lattice_lengths_A": [3.322, 3.322, 12.152], "face": "(0001)", "cells_in_the_ending": 1, "outer_planes_before_relaxing": "S, Ta at 1.6 Å", "on_the_relaxed_bare_face": "each element's outermost atom lies at a depth of 0.0 Å for S and 1.6 Å for Ta", "bare_work_function_eV": 6.13}, "film": {"formula": "NbPd3", "space_group": "I4/mmm", "lattice_lengths_A": [3.896, 3.896, 7.995], "face": "(001)", "cells_in_the_ending": 1, "outer_planes_before_relaxing": "NbPd, Pd₂ at 2.0 Å", "on_the_relaxed_bare_face": "each element's outermost atom lies at a depth of 0.0 Å for Pd and 0.1 Å for Nb", "note": "The lattice lengths are the unstrained crystal's, and the bare levels the strained film's.", "bare_work_function_eV": 4.77}, "fit": "3 cells of NbPd₃(001) on 5 of TaS₂(0001), with [110] along [1-100], in 47.8 Å² and 66 atoms; the film is strained by +4.4% and +0.5% in the plane and −2.5% along its normal", "values": {"work_of_separation_J_per_m2": 2.63, "shortest_distance_across_A": 2.38, "contact_potential_eV": -1.36}, "standard_errors": {}, "definitions": {"work_of_separation_J_per_m2": "The energy to part the interface into two relaxed slabs, with the film still strained.", "shortest_distance_across_A": "The shortest distance between an atom of the substrate and one of the film.", "contact_potential_eV": "The film's work function less the substrate's, on the bare faces that join."}, "search": ["the learned potential PET-MAD, with D3's dispersion, relaxed 32 placings of 2 pairs of endings, and has a work of separation of 2.79 J/m² for this one", "TaS₂ ends, before relaxing and in one cell of its face, in S, Ta at 1.6 Å", "NbPd₃ ends, before relaxing and in one cell of its face, in NbPd, Pd₂ at 2.0 Å"], "other_endings": ["in the same DFT with NbPd₃ ending in Pd₂, NbPd at 2.0 Å, which ranks 0.91 J/m² behind: contact potential −1.71 eV and work of separation 1.71 J/m², with a bare work function of 4.42 eV for NbPd₃ and Pd–S nearest across (its joined cell's furthest atom, of Pd, moved 0.13 Å)"], "bonding": "shortest distance across 2.38 Å (Pd–S, the film's atom first); contacts within 1.17 times their covalent radii and 0.7 Å of both atoms' shortest: Pd–S 10.5 per nm² at 2.38–2.55 Å, Nb–S 14.6 per nm² at 2.47–2.74 Å", "structure": {"cell_A": [[0.0, 5.754, 0.0], [-8.305, -2.877, 0.0], [0.0, 0.0, 34.56]], "symbols": "S Ta S S Ta S S Ta S S Ta S S Ta S S Ta S S Ta S S Ta S S Ta S S Ta S Pd Pd Nb Pd Pd Pd Nb Pd Pd Pd Nb Pd Pd Pd Nb Pd Pd Pd Nb Pd Pd Pd Nb Pd Pd Pd Nb Pd Pd Pd Nb Pd Pd Pd Nb Pd", "substrate_atoms": 30, "positions_from_the_learned_potential_A": [[-6.65, 1.92, 6.93], [-6.65, 0.01, 8.49], [-6.65, 1.93, 10.04], [-4.99, 0.95, 12.96], [-6.66, 0.01, 14.52], [-4.97, 0.94, 16.05], [-3.33, 1.92, 6.93], [-3.32, 0.01, 8.49], [-3.32, 1.93, 10.04], [-1.63, 0.97, 13.0], [-3.31, -0.01, 14.47], [-1.71, 0.97, 16.18], [-4.99, -0.95, 6.93], [-4.99, 2.88, 8.49], [-4.98, -0.95, 10.04], [-3.32, 3.83, 12.96], [-5.01, 2.87, 14.47], [-3.34, 3.82, 16.05], [-0.01, 1.92, 6.93], [-0.0, 0.01, 8.49], [-0.0, 1.93, 10.04], [-6.68, -1.91, 13.0], [-0.0, 0.04, 14.57], [-6.61, -1.91, 16.18], [-1.67, 4.8, 6.93], [-1.66, 2.88, 8.49], [-1.66, 4.81, 10.04], [-0.0, 3.88, 13.01], [-1.65, 2.89, 14.51], [-0.0, 3.82, 16.13], [-4.17, 4.06, 27.63], [-1.4, 4.06, 27.63], [-2.78, 2.63, 25.84], [-2.78, -0.26, 25.82], [-1.4, 4.06, 23.85], [-4.17, 4.06, 23.85], [-2.81, -0.25, 21.93], [-2.79, 2.62, 21.9], [-4.19, 4.04, 19.94], [-1.44, 4.12, 20.02], [-2.63, 2.56, 18.07], [-2.84, -0.33, 18.01], [-1.4, 1.18, 27.63], [-6.93, -1.69, 27.63], [-0.01, 5.5, 25.84], [-0.02, 2.62, 25.82], [-6.94, -1.7, 23.85], [-1.4, 1.18, 23.85], [-0.01, 2.64, 21.9], [-0.01, 5.48, 21.95], [-1.39, 1.14, 20.01], [-6.94, -1.74, 20.01], [-0.01, 5.7, 17.86], [-0.02, 2.75, 18.28], [-6.93, 1.18, 27.63], [-4.16, 1.18, 27.63], [-5.55, -0.25, 25.84], [-5.55, 2.62, 25.82], [-4.17, 1.18, 23.85], [-6.94, 1.18, 23.85], [-5.52, 2.63, 21.93], [-5.55, -0.25, 21.9], [-6.9, 1.25, 20.01], [-4.14, 1.16, 19.94], [-5.7, -0.3, 18.07], [-5.49, 2.55, 18.0]], "relaxed_positions_A": [[-6.65, 1.92, 6.93], [-6.65, 0.01, 8.49], [-6.65, 1.93, 10.04], [-4.97, 0.95, 12.99], [-6.66, 0.01, 14.52], [-4.99, 0.89, 16.07], [-3.33, 1.92, 6.93], [-3.32, 0.01, 8.49], [-3.32, 1.93, 10.04], [-1.65, 0.95, 13.01], [-3.3, -0.03, 14.53], [-1.68, 0.97, 16.18], [-4.99, -0.95, 6.93], [-4.99, 2.88, 8.49], [-4.98, -0.95, 10.04], [-3.33, 3.82, 12.99], [-5.01, 2.85, 14.53], [-3.31, 3.76, 16.06], [-0.01, 1.92, 6.93], [-0.0, 0.01, 8.49], [-0.0, 1.93, 10.04], [-6.65, -1.92, 13.01], [0.0, 0.02, 14.57], [-6.62, -1.91, 16.19], [-1.67, 4.8, 6.93], [-1.66, 2.88, 8.49], [-1.66, 4.81, 10.04], [0.0, 3.87, 13.0], [-1.64, 2.88, 14.51], [-0.0, 3.83, 16.12], [-4.17, 4.09, 27.62], [-1.4, 4.09, 27.62], [-2.78, 2.65, 25.83], [-2.79, -0.23, 25.81], [-1.4, 4.08, 23.84], [-4.17, 4.08, 23.84], [-2.8, -0.24, 21.95], [-2.79, 2.65, 21.89], [-4.19, 4.09, 19.91], [-1.42, 4.16, 19.99], [-2.63, 2.61, 18.15], [-2.88, -0.28, 17.9], [-1.4, 1.21, 27.62], [-6.93, -1.67, 27.62], [-0.01, 5.53, 25.83], [-0.02, 2.65, 25.81], [-6.94, -1.67, 23.84], [-1.4, 1.21, 23.84], [-0.01, 2.67, 21.89], [-0.02, 5.51, 21.96], [-1.39, 1.14, 20.02], [-6.94, -1.73, 20.02], [-0.01, 5.66, 17.93], [-0.02, 2.69, 18.21], [-6.93, 1.21, 27.62], [-4.16, 1.21, 27.62], [-5.55, -0.22, 25.83], [-5.55, 2.65, 25.81], [-4.17, 1.21, 23.84], [-6.94, 1.21, 23.84], [-5.54, 2.64, 21.94], [-5.55, -0.22, 21.9], [-6.91, 1.28, 19.99], [-4.15, 1.21, 19.92], [-5.71, -0.26, 18.14], [-5.46, 2.58, 17.92]], "largest_force_eV_per_A": 0.022}, "run_times": ["structure search with the learned potential PET-MAD and D3 (66 atoms): 136 s on 16 vCPUs (AMD EPYC).", "r²SCAN+rVV10 relaxation of a slab in our DFT code, 5 runs (30 to 66 atoms): 35 to 262 s each on 16 vCPUs (AMD EPYC, Intel Xeon).", "r²SCAN+rVV10 single point of a slab in our DFT code, 5 runs (30 to 66 atoms): 22 to 228 s each on 16 vCPUs (AMD EPYC, Intel Xeon)."]}